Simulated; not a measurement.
{"formula": "NaNpP2O7", "space_group": "C2", "property": "Bader charges", "method": {"name": "r²SCAN+U (U = 1 eV on Np), with Bader's analysis of the density", "program": "our DFT code", "known_error": "In our tests on over 100 crystals, our DFT code's and VASP's mean charges of an element differed by 0.01 e in the median, and by about 0.3 e at most, in perchlorates, where our DFT code's match a calculation with all the electrons."}, "notes": ["Sites are numbered by element in the order of the structure's list, and are given only where an element's atoms differ by 0.05 e or more.", "A Bader charge is not an oxidation state: in a salt it's usually smaller, and in an alloy it also counts how the atoms share the space.", "Our own script averages the atoms' charges, and gives any maximum of the density on a bond between two like atoms of a non-metal or metalloid to those atoms.", "The values leave out spin–orbit coupling.", "The remaining notes are on the crystal's structure and ground state.", "The ground state's moments on neptunium are the spins alone, without the orbital moments that spin–orbit coupling brings. The real moments on neptunium, and their order, may be quite different, or they may vanish.", "With spin–orbit coupling a gap in r²SCAN+U is usually too narrow, so it needn't be nearer the real one than the gap without.", "r²SCAN+U can choose the wrong magnetic order, or give one to a crystal that really has none."], "caution": "The crystal's structure or ground state is in some doubt; see the notes after the results.", "structure": {"cell": {"a": 7.041, "b": 9.421, "c": 4.773, "beta": 101.91}, "sites": [["Na", "2a", 0, 0, 0], ["Np", "2a", 0, 0.617, 0], ["P", "4c", 0.2037, 0.296, 0.4225], ["O", "2b", 0, 0.2522, 0.5], ["O", "4c", 0.1521, 0.8098, 0.2944], ["O", "4c", 0.1824, 0.4342, 0.2566], ["O", "4c", 0.2454, 0.1695, 0.2448]], "relaxed_in": "r²SCAN+U (U = 1 eV on Np)", "starting_structure": "a calculated one from the Alexandria database"}, "values": {"mean_charges_e": {"Na": 0.91, "Np": 2.31, "P": 3.88, "O": -1.57}, "charges_of_unlike_sites_e": {"O1": -1.63, "O2": -1.56, "O3": -1.56, "O4": -1.56}, "mean_basin_volumes_Å3": {"Na": 9.6, "Np": 19.8, "P": 2.8, "O": 17.0}}, "ground_state": {"method": "r²SCAN+U", "program": "our DFT code", "energy_above_hull_meV_per_atom": 62, "magnetic_order": "ferromagnetic", "kind_of_order_is_decided_in_this_method": false}, "notes_on_the_results": {"notes": ["The remaining notes are on the crystal's structure and ground state.", "The magnetic order is undecided, since the lowest states are too close to rank with confidence.", "The gap depends on the order: in r²SCAN+U and on the same k-points, another state, with opposed spins and no net moment, has a gap that is 0.11 eV wider."]}, "run_times": {"this_property": ["Our DFT code, r²SCAN+U single point with Bader charges (11 atoms, 288 k-points, spin-polarised): 78 s on 16 vCPUs (Intel Xeon)."]}}